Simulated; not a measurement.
{"formula": "Rb2ErInBr6", "space_group": "P2_1/c", "property": "Bader charges", "method": {"name": "r²SCAN+rVV10, with Bader's analysis of the density", "program": "our DFT code", "known_error": "In our tests on ten compounds of lanthanides with 4f in the core, our DFT code's charge on the lanthanide was 0.03 to 0.08 e higher than VASP's, and no other element's differed by more."}, "notes": ["A Bader charge is not an oxidation state: in a salt it's usually smaller, and in an alloy it also counts how the atoms share the space.", "Our own script averages the atoms' charges, and gives any maximum of the density on a bond between two like atoms of a non-metal or metalloid to those atoms.", "The remaining notes are on the crystal's structure and ground state.", "Er is calculated as trivalent, with its 4f electrons held in the core, so their moment and levels are left out. Its PAW file is pslibrary's, regenerated with an added f projector that was set by agreement with VASP.", "The gap in r²SCAN+rVV10 is usually too narrow, but the 4f levels that are left out, above all Pr's and Tb's, can really lie inside a wide gap, and make the real one narrower still."], "structure": {"cell": {"a": 7.559, "b": 8.506, "c": 13.249, "beta": 122.21}, "sites": [["Rb", "4e", 0.2919, 0.0926, 0.7481], ["Er", "2a", 0, 0, 0], ["In", "2d", 0.5, 0, 0.5], ["Br", "4e", 0.1143, 0.0366, 0.2338], ["Br", "4e", 0.2136, 0.7165, 0.058], ["Br", "4e", 0.3531, 0.1642, 0.0476]], "relaxed_in": "r²SCAN+rVV10", "starting_structure": "a calculated one from the Alexandria database"}, "values": {"mean_charges_e": {"Rb": 0.86, "Er": 2.03, "In": 0.74, "Br": -0.75}, "mean_basin_volumes_Å3": {"Rb": 29.0, "Er": 15.1, "In": 30.7, "Br": 42.3}}, "ground_state": {"method": "r²SCAN+rVV10", "program": "our DFT code", "energy_above_hull_meV_per_atom": 19, "magnetic_order_without_4f_moments": "none"}, "run_times": {"this_property": ["Our DFT code, r²SCAN+rVV10 single point with Bader charges (20 atoms, 60 k-points): 26 s on 16 vCPUs (Intel Xeon)."]}}